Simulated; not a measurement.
{"material": "amorphous Ba₀.₉Sc₀.₁O₁.₀₅ on 4H-SiC", "family": "amorphous insulators on GaN and silicon carbide", "design": {"channel": "4H-SiC", "host": "Ba", "guest": "Sc", "share": 0.1, "nitrogen": 0}, "what": "one cell of amorphous Ba₀.₉Sc₀.₁O₁.₀₅", "formula": "Ba40Sc4O46", "method": "Quenched from the melt with the learned potential PET-MAD, which also gave the vibrations, and relaxed with its cell in r²SCAN (our DFT code). The gap with vibrations is from one snapshot, so its difference from the gap at rest is noisy. A gap is at Γ. It passes over one filled level for every 20 anions, and up to as many empty ones that are spread over fewer than ten atoms. Our DFT code is version 0.2.0, and VASP is version 6.6.1, in our patched build r10. PET-MAD gives forces in two ways, as the gradient of its energy and by a quicker direct prediction, which needn't agree with it. This cell was quenched with the gradient, and the glasses in the method's own check against measurements with the direct forces. The optical permittivity is from r²SCAN in VASP.", "check_against_measurements": {"summary": "Barriers for holes were compared with 18 photoemission values from three groups, mostly of simple oxides on GaN. A change of insulator within one group's values was 0.63 eV off, against 1.03 eV for predicting no change, but among the metal oxides alone it was hardly better than predicting no change. Barriers for electrons failed the same check (1.6 eV off, no better than no change), and oxynitrides, the interface's own dipole and the other properties are unchecked.", "properties": {"barrier for holes": {"bar": "missed, with an error in a change of 0.63 eV, where 0.5 was allowed and predicting no change gives 1.03", "least_change_taken_as_resolved": "0.65 eV"}}, "failed": {"barrier for electrons": "an error in a change of 1.63 eV, against a bar of 0.50 and 1.60 for predicting no change"}}, "known_limit": "Against 12 measured cases on GaN and SiC, ten of this method's conduction edges were within about 0.8 eV, as often high as low. MgO's was about 3 eV too low, and that of an oxide of Al and Ti 1.5 eV too high. So a change in the barrier for electrons between insulators was no better than predicting none.", "caveats": ["By our own rule, a cell is partly crystallised if its cations' strongest Bragg peak is over half a perfect crystal's. Glassy ones have 0.15 to 0.4 of it, and some lie between.", "The hybrid's gaps of these glasses can miss those of real films by about 2 eV either way. Silica's is 9.9 eV against a measured 8.9 (Afanas'ev and Stesmans, 2000), and MgO's barriers on GaN are 2.3 eV for holes and 0.1 for electrons, against a measured 1.2 and 2.8 (Supardan and colleagues, 2019)."], "quench_ps": 13.8, "partly_crystallised": false, "density_g_cm3": 5.047, "optical_permittivity_zz": 3.709, "gap_ev": {"r2scan": 2.346, "hse06": 3.226, "dielectric_dependent_pbe0": 4.106, "dielectric_dependent_pbe0_with_vibrations": 3.927}, "cations": {"Ba": {"anions_around": 4.725, "median_bond_angstrom": 2.646}, "Sc": {"anions_around": 4.5, "median_bond_angstrom": 2.012}}, "largest_force_left_ev_angstrom": 0.061, "structure_from_learned_potential": {"lattice_angstrom": [[12.995, 0.0, 0.0], [0.0, 12.995, 0.0], [0.0, 0.0, 12.995]], "sites_fractional": [["Ba", 0.0121, 0.5534, 0.6655], ["Ba", 0.3376, 0.9549, 0.3772], ["O", 0.7175, 0.7643, 0.5699], ["O", 0.9616, 0.2712, 0.3955], ["Ba", 0.3267, 0.281, 0.3863], ["Sc", 0.9201, 0.3584, 0.5159], ["Ba", 0.4409, 0.6904, 0.9974], ["O", 0.7702, 0.3761, 0.5568], ["Ba", 0.1707, 0.7664, 0.4295], ["Ba", 0.5123, 0.2322, 0.8786], ["O", 0.1066, 0.6374, 0.2909], ["O", 0.6653, 0.5583, 0.3327], ["Ba", 0.9568, 0.9837, 0.0178], ["Ba", 0.9616, 0.7293, 0.2139], ["O", 0.7885, 0.899, 0.9483], ["O", 0.8325, 0.0423, 0.6495], ["O", 0.6097, 0.3678, 0.995], ["Ba", 0.7586, 0.5919, 0.4904], ["O", 0.7838, 0.3478, 0.2081], ["O", 0.2572, 0.6874, 0.0199], ["Ba", 0.4503, 0.5557, 0.3488], ["O", 0.0883, 0.4044, 0.1083], ["O", 0.5872, 0.9329, 0.3451], ["O", 0.7194, 0.1992, 0.8278], ["O", 0.5174, 0.2632, 0.6858], ["O", 0.3296, 0.8825, 0.575], ["O", 0.4906, 0.5688, 0.1536], ["O", 0.2795, 0.0784, 0.7299], ["Ba", 0.1794, 0.245, 0.032], ["O", 0.6839, 0.1422, 0.421], ["Ba", 0.1891, 0.2509, 0.6613], ["Ba", 0.4126, 0.0642, 0.0834], ["Ba", 0.483, 0.3561, 0.1416], ["Ba", 0.6665, 0.9757, 0.0842], ["O", 0.439, 0.7618, 0.8127], ["Ba", 0.955, 0.4344, 0.2522], ["O", 0.4302, 0.8663, 0.114], ["O", 0.9442, 0.5002, 0.4665], ["O", 0.4891, 0.6304, 0.6049], ["Ba", 0.6703, 0.3563, 0.3809], ["O", 0.8726, 0.3661, 0.9056], ["Ba", 0.6981, 0.2059, 0.6247], ["Ba", 0.2197, 0.5461, 0.1555], ["O", 0.1589, 0.6302, 0.5759], ["O", 0.0088, 0.3443, 0.6392], ["O", 0.2136, 0.0199, 0.9865], ["Ba", 0.1563, 0.4884, 0.4435], ["Ba", 0.7041, 0.0082, 0.8054], ["O", 0.5826, 0.1362, 0.1857], ["O", 0.1607, 0.9361, 0.2998], ["O", 0.8258, 0.0771, 0.1222], ["O", 0.5679, 0.9771, 0.647], ["O", 0.1725, 0.9048, 0.7606], ["Ba", 0.5139, 0.809, 0.5201], ["O", 0.694, 0.6079, 0.8782], ["Ba", 0.6934, 0.5232, 0.1329], ["Ba", 0.4143, 0.9465, 0.8114], ["O", 0.2813, 0.3758, 0.5524], ["Ba", 0.9362, 0.2153, 0.7864], ["Ba", 0.7296, 0.9502, 0.5147], ["Ba", 0.967, 0.9045, 0.699], ["Ba", 0.9892, 0.4927, 0.9707], ["O", 0.0853, 0.9255, 0.5472], ["Sc", 0.5736, 0.0858, 0.3295], ["Ba", 0.1333, 0.7626, 0.8967], ["O", 0.3872, 0.7581, 0.3682], ["O", 0.4367, 0.1167, 0.3815], ["Sc", 0.2161, 0.9709, 0.6235], ["Ba", 0.7081, 0.4242, 0.829], ["O", 0.9921, 0.6523, 0.8273], ["Ba", 0.2195, 0.8622, 0.1248], ["O", 0.0288, 0.8083, 0.0585], ["Ba", 0.8411, 0.7129, 0.9438], ["O", 0.5377, 0.0422, 0.9364], ["O", 0.4909, 0.3742, 0.422], ["O", 0.8818, 0.5898, 0.1127], ["O", 0.0076, 0.0305, 0.8366], ["Ba", 0.828, 0.1694, 0.2867], ["Ba", 0.4373, 0.1142, 0.5886], ["Ba", 0.6136, 0.7126, 0.7407], ["Ba", 0.5295, 0.7749, 0.2425], ["O", 0.3685, 0.2561, 0.0386], ["Ba", 0.7638, 0.2489, 0.0289], ["Sc", 0.1628, 0.052, 0.8454], ["O", 0.2962, 0.4484, 0.2999], ["O", 0.2286, 0.0969, 0.5157], ["Ba", 0.3176, 0.7002, 0.6724], ["Ba", 0.0732, 0.0652, 0.4177], ["O", 0.1318, 0.2086, 0.8519], ["Ba", 0.4555, 0.4292, 0.6034]]}, "structure_after_r2scan": {"lattice_angstrom": [[12.546, 0.575, 0.432], [0.575, 12.935, -0.079], [0.432, -0.079, 13.035]], "sites_fractional": [["Ba", 0.0649, 0.5376, 0.6658], ["Ba", 0.2869, 0.0014, 0.4004], ["O", 0.714, 0.7657, 0.5181], ["O", 0.9076, 0.2758, 0.4141], ["Ba", 0.3532, 0.2966, 0.4274], ["Sc", 0.9128, 0.3627, 0.5394], ["Ba", 0.4634, 0.5835, 0.9471], ["O", 0.7637, 0.3858, 0.6053], ["Ba", 0.118, 0.7997, 0.4131], ["Ba", 0.5002, 0.232, 0.8799], ["O", 0.0684, 0.6443, 0.2958], ["O", 0.694, 0.5183, 0.3202], ["Ba", 0.9689, 0.9504, 0.0009], ["Ba", 0.9357, 0.7275, 0.1935], ["O", 0.8084, 0.8745, 0.9292], ["O", 0.8711, 0.0433, 0.6369], ["O", 0.5792, 0.387, 0.9787], ["Ba", 0.7386, 0.5768, 0.4949], ["O", 0.8021, 0.3233, 0.1909], ["O", 0.2656, 0.5592, 0.9725], ["Ba", 0.4777, 0.5535, 0.3559], ["O", 0.0842, 0.4168, 0.1417], ["O", 0.5746, 0.932, 0.2648], ["O", 0.7133, 0.206, 0.8117], ["O", 0.4938, 0.2703, 0.6875], ["O", 0.3675, 0.9103, 0.5759], ["O", 0.4957, 0.5831, 0.1463], ["O", 0.299, 0.0794, 0.7656], ["Ba", 0.1684, 0.2454, 0.0576], ["O", 0.7137, 0.099, 0.3934], ["Ba", 0.2207, 0.269, 0.6966], ["Ba", 0.4241, 0.0697, 0.1049], ["Ba", 0.464, 0.3591, 0.1481], ["Ba", 0.6801, 0.9522, 0.0786], ["O", 0.4041, 0.7272, 0.804], ["Ba", 0.9308, 0.438, 0.2715], ["O", 0.3805, 0.8728, 0.0656], ["O", 0.9493, 0.4976, 0.4916], ["O", 0.4955, 0.6546, 0.5408], ["Ba", 0.6932, 0.3162, 0.3615], ["O", 0.8585, 0.3761, 0.9247], ["Ba", 0.6943, 0.2116, 0.6191], ["Ba", 0.2179, 0.5531, 0.1601], ["O", 0.1431, 0.6665, 0.5534], ["O", 0.0198, 0.3034, 0.6327], ["O", 0.1848, 0.0396, 0.0092], ["Ba", 0.1516, 0.5149, 0.4242], ["Ba", 0.722, 0.0097, 0.8033], ["O", 0.5678, 0.1746, 0.2008], ["O", 0.0751, 0.0091, 0.3245], ["O", 0.83, 0.0577, 0.1076], ["O", 0.6189, 0.9654, 0.6463], ["O", 0.1939, 0.905, 0.7807], ["Ba", 0.5357, 0.8337, 0.4602], ["O", 0.6615, 0.6206, 0.8273], ["Ba", 0.701, 0.5062, 0.1221], ["Ba", 0.3888, 0.9129, 0.8773], ["O", 0.27, 0.427, 0.5815], ["Ba", 0.9313, 0.2221, 0.7951], ["Ba", 0.7745, 0.9449, 0.5125], ["Ba", 0.0029, 0.8893, 0.7176], ["Ba", 0.0082, 0.4744, 0.9735], ["O", 0.1235, 0.9329, 0.5689], ["Sc", 0.5831, 0.0776, 0.3175], ["Ba", 0.1785, 0.7163, 0.9037], ["O", 0.3057, 0.8171, 0.3207], ["O", 0.4531, 0.1036, 0.4111], ["Sc", 0.2401, 0.9857, 0.6503], ["Ba", 0.7091, 0.4227, 0.8167], ["O", 0.0182, 0.6396, 0.8248], ["Ba", 0.1902, 0.9052, 0.1575], ["O", 0.0774, 0.7858, 0.0737], ["Ba", 0.8281, 0.6839, 0.9039], ["O", 0.553, 0.0386, 0.95], ["O", 0.5134, 0.3867, 0.4496], ["O", 0.8681, 0.6, 0.082], ["O", 0.0093, 0.0421, 0.8382], ["Ba", 0.8952, 0.1228, 0.2742], ["Ba", 0.459, 0.0899, 0.6129], ["Ba", 0.5887, 0.7441, 0.703], ["Ba", 0.4651, 0.7769, 0.1968], ["O", 0.3629, 0.2441, 0.0501], ["Ba", 0.7464, 0.2368, 0.0362], ["Sc", 0.1615, 0.0685, 0.8642], ["O", 0.3229, 0.4426, 0.3004], ["O", 0.2314, 0.121, 0.562], ["Ba", 0.3094, 0.7291, 0.632], ["Ba", 0.0292, 0.111, 0.5156], ["O", 0.124, 0.2259, 0.8723], ["Ba", 0.4569, 0.454, 0.6259]]}, "run_times": ["r²SCAN and HSE06 on the channel's crystal in our DFT code (8 atoms): 8 s on 16 vCPUs (Intel Xeon).", "melt and quench of the insulator on the channel with PET-MAD, 10 runs (264 atoms): 833 to 2,689 s each on 16 vCPUs (AMD EPYC, Intel Xeon).", "r²SCAN relaxation of the stack in our DFT code, 10 runs (360 atoms): 315 to 675 s each on 16 vCPUs (AMD EPYC, Intel Xeon).", "melt, quench and vibrations of the glass with PET-MAD, on its energy's gradient, 6 runs (90 atoms): 1,286 to 1,392 s each on 4 vCPUs (Intel Xeon).", "r²SCAN relaxation of the glass in our DFT code, 6 runs (90 atoms): 200 to 853 s each on 16 vCPUs (AMD EPYC).", "levels of the glass in our DFT code, once with HSE06 and twice with dielectric-dependent PBE0, 6 runs (90 atoms): 302 to 544 s each on 16 vCPUs (AMD EPYC, Intel Xeon)."]}